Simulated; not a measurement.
{"material": "amorphous Mg₀.₇Sc₀.₃O₁.₁₅ on 4H-SiC", "family": "amorphous insulators on GaN and silicon carbide", "design": {"channel": "4H-SiC", "host": "Mg", "guest": "Sc", "share": 0.3, "nitrogen": 0}, "what": "one cell of amorphous Mg₀.₇Sc₀.₃O₁.₁₅", "formula": "Mg42Sc18O69", "method": "Quenched from the melt with the learned potential PET-MAD, which also gave the vibrations, and relaxed with its cell in r²SCAN (our DFT code). The gap with vibrations is from one snapshot, so its difference from the gap at rest is noisy. A gap is at Γ. It passes over one filled level for every 20 anions, and up to as many empty ones that are spread over fewer than ten atoms. The optical permittivity is from r²SCAN in VASP.", "check_against_measurements": {"summary": "Barriers for holes were compared with 18 photoemission values from three groups, mostly of simple oxides on GaN. A change of insulator within one group's values was 0.63 eV off, against 1.03 eV for predicting no change, but among the metal oxides alone it was hardly better than predicting no change. Barriers for electrons failed the same check (1.6 eV off, no better than no change), and oxynitrides, the interface's own dipole and the other properties are unchecked.", "properties": {"barrier for holes": {"bar": "missed, with an error in a change of 0.63 eV, where 0.5 was allowed and predicting no change gives 1.03", "least_change_taken_as_resolved": "0.65 eV"}}, "failed": {"barrier for electrons": "an error in a change of 1.63 eV, against a bar of 0.50 and 1.60 for predicting no change"}}, "known_limit": "Against 12 measured cases on GaN and SiC, ten of this method's conduction edges were within about 0.8 eV, as often high as low. MgO's was about 3 eV too low, and that of an oxide of Al and Ti 1.5 eV too high. So a change in the barrier for electrons between insulators was no better than predicting none.", "caveats": ["By our own rule, a cell is partly crystallised if its cations' strongest Bragg peak is over half a perfect crystal's. Glassy ones have 0.15 to 0.4 of it, and some lie between.", "The hybrid's gaps of these glasses can miss those of real films by about 2 eV either way. Silica's is 9.9 eV against a measured 8.9 (Afanas'ev and Stesmans, 2000), and MgO's barriers on GaN are 2.3 eV for holes and 0.1 for electrons, against a measured 1.2 and 2.8 (Supardan and colleagues, 2019)."], "quench_ps": 14.1, "partly_crystallised": false, "density_g_cm3": 3.192, "optical_permittivity_zz": 3.311, "gap_ev": {"r2scan": 4.055, "hse06": 5.023, "dielectric_dependent_pbe0": 6.241, "dielectric_dependent_pbe0_with_vibrations": 5.959}, "cations": {"Mg": {"anions_around": 4.571, "median_bond_angstrom": 2.013}, "Sc": {"anions_around": 5.722, "median_bond_angstrom": 2.106}}, "largest_force_left_ev_angstrom": 0.02, "structure_from_learned_potential": {"lattice_angstrom": [[11.509, 0.0, 0.0], [0.0, 11.509, 0.0], [0.0, 0.0, 11.509]], "sites_fractional": [["O", 0.6625, 0.8861, 0.6591], ["Sc", 0.2351, 0.3615, 0.1671], ["O", 0.5231, 0.7291, 0.7598], ["Mg", 0.9508, 0.3983, 0.14], ["O", 0.8792, 0.5577, 0.1082], ["O", 0.4622, 0.5033, 0.8404], ["O", 0.1294, 0.9417, 0.0056], ["O", 0.469, 0.1476, 0.5301], ["Mg", 0.9193, 0.2448, 0.9052], ["Mg", 0.4623, 0.9958, 0.4539], ["O", 0.6913, 0.5639, 0.6799], ["O", 0.3595, 0.2738, 0.7524], ["O", 0.9673, 0.8183, 0.135], ["O", 0.3192, 0.4453, 0.3081], ["Sc", 0.7959, 0.8966, 0.7849], ["O", 0.8737, 0.2737, 0.7441], ["Mg", 0.668, 0.3365, 0.0082], ["O", 0.1653, 0.486, 0.799], ["Mg", 0.5015, 0.4473, 0.2222], ["Mg", 0.2486, 0.8235, 0.3684], ["Mg", 0.2553, 0.0987, 0.3164], ["Mg", 0.4352, 0.5125, 0.4254], ["Sc", 0.6175, 0.0225, 0.2451], ["Mg", 0.9509, 0.3843, 0.405], ["Mg", 0.3965, 0.4094, 0.9721], ["Mg", 0.7181, 0.5936, 0.1408], ["O", 0.2677, 0.6541, 0.6536], ["Mg", 0.8373, 0.8535, 0.2506], ["Sc", 0.5334, 0.9124, 0.7712], ["Mg", 0.3714, 0.7095, 0.5338], ["O", 0.9107, 0.5025, 0.7509], ["O", 0.7955, 0.4638, 0.4235], ["O", 0.3455, 0.5641, 0.0688], ["O", 0.2597, 0.9408, 0.2532], ["Mg", 0.8131, 0.1522, 0.3936], ["O", 0.7678, 0.1925, 0.9796], ["O", 0.2308, 0.3312, 0.9806], ["O", 0.0833, 0.1698, 0.8552], ["O", 0.8813, 0.2933, 0.2675], ["Mg", 0.5169, 0.223, 0.383], ["Sc", 0.9896, 0.8265, 0.9563], ["O", 0.2689, 0.6562, 0.4092], ["O", 0.0844, 0.4757, 0.5131], ["O", 0.6241, 0.6816, 0.0175], ["Mg", 0.6283, 0.1016, 0.9385], ["Mg", 0.5992, 0.1697, 0.6336], ["Mg", 0.29, 0.6006, 0.2464], ["Mg", 0.8668, 0.6473, 0.6741], ["O", 0.4409, 0.0878, 0.288], ["Mg", 0.8528, 0.1606, 0.6278], ["O", 0.5163, 0.25, 0.9595], ["O", 0.6614, 0.9232, 0.8966], ["O", 0.9847, 0.6442, 0.3479], ["O", 0.9978, 0.1478, 0.0923], ["Sc", 0.2274, 0.899, 0.6317], ["O", 0.537, 0.8379, 0.188], ["Sc", 0.0947, 0.6545, 0.4841], ["O", 0.3519, 0.8765, 0.5039], ["O", 0.7887, 0.7308, 0.5371], ["Sc", 0.2733, 0.9005, 0.9057], ["Mg", 0.6479, 0.8601, 0.0529], ["O", 0.4769, 0.6168, 0.2577], ["Mg", 0.8225, 0.6325, 0.3999], ["Mg", 0.7195, 0.3551, 0.2923], ["Mg", 0.0268, 0.1911, 0.2537], ["O", 0.5589, 0.0887, 0.7782], ["O", 0.7235, 0.4676, 0.9064], ["Sc", 0.1251, 0.6653, 0.7777], ["O", 0.5241, 0.65, 0.4903], ["Mg", 0.3798, 0.6425, 0.7887], ["O", 0.12, 0.8374, 0.4792], ["O", 0.6673, 0.1809, 0.3037], ["O", 0.1003, 0.3389, 0.3031], ["O", 0.7558, 0.9596, 0.1457], ["O", 0.233, 0.1824, 0.1686], ["O", 0.0583, 0.6542, 0.9563], ["O", 0.9421, 0.2389, 0.5052], ["O", 0.1818, 0.7224, 0.1887], ["Mg", 0.9953, 0.3766, 0.6632], ["O", 0.9665, 0.3933, 0.9688], ["O", 0.6567, 0.4321, 0.1531], ["O", 0.1269, 0.0385, 0.6127], ["Mg", 0.1285, 0.8854, 0.1651], ["Mg", 0.3361, 0.2408, 0.5884], ["Sc", 0.0345, 0.0238, 0.7697], ["O", 0.2575, 0.2154, 0.4416], ["Mg", 0.8556, 0.0637, 0.0531], ["O", 0.8576, 0.9644, 0.3871], ["O", 0.3595, 0.8221, 0.0395], ["O", 0.6226, 0.3395, 0.6531], ["O", 0.3615, 0.4249, 0.5592], ["Sc", 0.4188, 0.1731, 0.0955], ["Mg", 0.2211, 0.4781, 0.6417], ["Mg", 0.1981, 0.2982, 0.8062], ["O", 0.4116, 0.339, 0.1356], ["Mg", 0.7341, 0.9384, 0.5096], ["O", 0.6022, 0.9165, 0.3981], ["Mg", 0.2318, 0.684, 0.0281], ["Mg", 0.7568, 0.4065, 0.7473], ["Mg", 0.4194, 0.1533, 0.8436], ["O", 0.3241, 0.078, 0.9665], ["O", 0.5378, 0.0424, 0.0823], ["O", 0.3541, 0.9405, 0.7529], ["Mg", 0.4718, 0.3954, 0.7107], ["Mg", 0.612, 0.5944, 0.8562], ["Sc", 0.0048, 0.9631, 0.4821], ["O", 0.264, 0.7248, 0.8706], ["Mg", 0.4021, 0.9367, 0.1577], ["O", 0.5576, 0.3935, 0.3845], ["O", 0.1172, 0.8709, 0.7849], ["Sc", 0.154, 0.1323, 0.0156], ["Sc", 0.4706, 0.6938, 0.0977], ["O", 0.9089, 0.976, 0.9003], ["Mg", 0.6594, 0.4467, 0.5238], ["Sc", 0.8838, 0.541, 0.9217], ["O", 0.7246, 0.1124, 0.5375], ["O", 0.0772, 0.0762, 0.3711], ["Sc", 0.0186, 0.6437, 0.1774], ["Mg", 0.1213, 0.4663, 0.9632], ["O", 0.8627, 0.7437, 0.836], ["O", 0.1129, 0.4932, 0.1353], ["Mg", 0.5809, 0.7492, 0.3312], ["Mg", 0.1062, 0.1822, 0.5185], ["Sc", 0.6318, 0.7093, 0.6131], ["O", 0.0273, 0.6831, 0.6374], ["O", 0.9007, 0.9915, 0.6565], ["O", 0.1544, 0.303, 0.6371], ["Sc", 0.2127, 0.3815, 0.4261], ["O", 0.7397, 0.7086, 0.2722]]}, "structure_after_r2scan": {"lattice_angstrom": [[11.691, -0.203, 0.074], [-0.203, 11.239, -0.08], [0.074, -0.08, 11.62]], "sites_fractional": [["O", 0.6655, 0.8879, 0.6633], ["Sc", 0.233, 0.3665, 0.1702], ["O", 0.5282, 0.7276, 0.763], ["Mg", 0.9435, 0.3716, 0.1148], ["O", 0.8741, 0.5492, 0.1011], ["O", 0.4572, 0.5071, 0.8472], ["O", 0.1322, 0.9451, 0.0295], ["O", 0.4728, 0.1473, 0.5284], ["Mg", 0.9185, 0.2455, 0.8819], ["Mg", 0.4487, 0.9952, 0.4478], ["O", 0.679, 0.5583, 0.6762], ["O", 0.3609, 0.2719, 0.7499], ["O", 0.9635, 0.8096, 0.1432], ["O", 0.3148, 0.4405, 0.3167], ["Sc", 0.7943, 0.9058, 0.7999], ["O", 0.8868, 0.2904, 0.721], ["Mg", 0.6681, 0.3439, 0.001], ["O", 0.1525, 0.4823, 0.7901], ["Mg", 0.5064, 0.4429, 0.2253], ["Mg", 0.2464, 0.8219, 0.3724], ["Mg", 0.2539, 0.097, 0.3064], ["Mg", 0.4376, 0.5107, 0.426], ["Sc", 0.6157, 0.0226, 0.2448], ["Mg", 0.9585, 0.4186, 0.3816], ["Mg", 0.3913, 0.4123, 0.9755], ["Mg", 0.7196, 0.5932, 0.1383], ["O", 0.2758, 0.6671, 0.665], ["Mg", 0.832, 0.854, 0.2439], ["Sc", 0.5341, 0.9111, 0.7727], ["Mg", 0.3738, 0.7118, 0.5365], ["O", 0.9177, 0.5323, 0.744], ["O", 0.7925, 0.4555, 0.4298], ["O", 0.3359, 0.561, 0.0797], ["O", 0.2777, 0.933, 0.2582], ["Mg", 0.8127, 0.147, 0.391], ["O", 0.7691, 0.1999, 0.9697], ["O", 0.2281, 0.3309, 0.9748], ["O", 0.0832, 0.1682, 0.8488], ["O", 0.8831, 0.2965, 0.2701], ["Mg", 0.5242, 0.2213, 0.3844], ["Sc", 0.9951, 0.8347, 0.9708], ["O", 0.2644, 0.6549, 0.4189], ["O", 0.0883, 0.48, 0.5227], ["O", 0.6227, 0.6797, 0.0202], ["Mg", 0.6247, 0.1058, 0.9388], ["Mg", 0.6016, 0.165, 0.6327], ["Mg", 0.2923, 0.6015, 0.2565], ["Mg", 0.8884, 0.6814, 0.671], ["O", 0.4439, 0.0965, 0.2839], ["Mg", 0.8626, 0.1572, 0.6199], ["O", 0.5175, 0.253, 0.9602], ["O", 0.6552, 0.9282, 0.9003], ["O", 0.9767, 0.597, 0.3455], ["O", 0.9961, 0.1849, 0.087], ["Sc", 0.2259, 0.8759, 0.6514], ["O", 0.5397, 0.8373, 0.1895], ["Sc", 0.0894, 0.6568, 0.4721], ["O", 0.3359, 0.8776, 0.5115], ["O", 0.7946, 0.7311, 0.5382], ["Sc", 0.2714, 0.9023, 0.919], ["Mg", 0.6445, 0.8646, 0.0526], ["O", 0.474, 0.6142, 0.2611], ["Mg", 0.817, 0.6286, 0.4005], ["Mg", 0.724, 0.3557, 0.2928], ["Mg", 0.022, 0.1931, 0.2578], ["O", 0.5565, 0.0901, 0.7787], ["O", 0.7249, 0.4729, 0.8976], ["Sc", 0.1202, 0.6659, 0.7872], ["O", 0.5239, 0.6587, 0.4897], ["Mg", 0.3812, 0.6518, 0.7986], ["O", 0.0865, 0.8261, 0.4133], ["O", 0.6713, 0.1813, 0.3068], ["O", 0.1046, 0.3359, 0.3119], ["O", 0.7558, 0.9663, 0.1441], ["O", 0.238, 0.1849, 0.1634], ["O", 0.0523, 0.6531, 0.961], ["O", 0.9656, 0.1596, 0.4818], ["O", 0.1756, 0.7143, 0.1984], ["Mg", 0.0159, 0.408, 0.6799], ["O", 0.9617, 0.3979, 0.9457], ["O", 0.6573, 0.4279, 0.1538], ["O", 0.1236, 0.01, 0.6123], ["Mg", 0.1181, 0.8944, 0.1987], ["Mg", 0.3459, 0.2417, 0.5847], ["Sc", 0.0342, 0.0155, 0.7703], ["O", 0.2505, 0.1971, 0.4479], ["Mg", 0.8557, 0.0797, 0.054], ["O", 0.845, 0.9615, 0.3811], ["O", 0.3665, 0.8178, 0.0391], ["O", 0.6229, 0.3353, 0.657], ["O", 0.3692, 0.4284, 0.5632], ["Sc", 0.4184, 0.175, 0.0968], ["Mg", 0.2334, 0.4901, 0.6412], ["Mg", 0.2022, 0.2966, 0.8015], ["O", 0.4085, 0.3452, 0.1333], ["Mg", 0.7266, 0.9403, 0.5089], ["O", 0.5922, 0.9193, 0.4007], ["Mg", 0.2312, 0.6863, 0.0416], ["Mg", 0.7639, 0.4165, 0.7368], ["Mg", 0.4206, 0.1562, 0.8442], ["O", 0.3221, 0.0813, 0.9649], ["O", 0.5382, 0.0441, 0.083], ["O", 0.3525, 0.9265, 0.7621], ["Mg", 0.4785, 0.3981, 0.7164], ["Mg", 0.612, 0.5954, 0.8546], ["Sc", 0.003, 0.9737, 0.4428], ["O", 0.2566, 0.7155, 0.8823], ["Mg", 0.4077, 0.9338, 0.1581], ["O", 0.5577, 0.3948, 0.3846], ["O", 0.1184, 0.8689, 0.8112], ["Sc", 0.1521, 0.1397, 0.0155], ["Sc", 0.4708, 0.689, 0.1004], ["O", 0.9137, 0.9815, 0.9163], ["Mg", 0.6563, 0.4403, 0.5266], ["Sc", 0.8846, 0.552, 0.9186], ["O", 0.7283, 0.1169, 0.5374], ["O", 0.0777, 0.0398, 0.3013], ["Sc", 0.0143, 0.6306, 0.1756], ["Mg", 0.1171, 0.4629, 0.9598], ["O", 0.8659, 0.7523, 0.8378], ["O", 0.0986, 0.4755, 0.1301], ["Mg", 0.5792, 0.7487, 0.3327], ["Mg", 0.1169, 0.1682, 0.5487], ["Sc", 0.6353, 0.7085, 0.6148], ["O", 0.0541, 0.7185, 0.6327], ["O", 0.8903, 0.0003, 0.6839], ["O", 0.1617, 0.3066, 0.6346], ["Sc", 0.2078, 0.371, 0.436], ["O", 0.7371, 0.7046, 0.2751]]}, "run_times": ["r²SCAN and HSE06 on the channel's crystal in our DFT code (8 atoms): 8 s on 16 vCPUs (Intel Xeon).", "melt, quench and vibrations of the glass with PET-MAD, 6 runs (129 atoms): 1,053 to 1,224 s each on 4 vCPUs (Intel Xeon).", "r²SCAN relaxation of the glass in our DFT code, 6 runs (129 atoms): 95 to 346 s each on 16 vCPUs (AMD EPYC, Intel Xeon).", "levels of the glass in our DFT code, once with HSE06 and twice with dielectric-dependent PBE0, 6 runs (129 atoms): 349 to 527 s each on 16 vCPUs (AMD EPYC).", "melt and quench of the insulator on the channel with PET-MAD, 10 runs (294 atoms): 718 to 2,300 s each on 16 vCPUs (AMD EPYC, Intel Xeon).", "r²SCAN relaxation of the stack in our DFT code, 10 runs (390 atoms): 164 to 379 s each on 16 vCPUs (AMD EPYC, Intel Xeon)."]}